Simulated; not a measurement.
{"formula": "Sc3Ni6P5", "space_group": "Pmmn", "property": "plasma frequency and Fermi velocity", "method": {"name": "r²SCAN", "program": "The DFT code and BoltzTraP2 26.3.1", "known_error": "In our tests on 28 metals, its plasma frequencies missed the measured ones by 13% in the median and were mostly too high, most of all in the magnets Fe and FeSn, at 1.7 and 2.6 times the measured."}, "notes": ["BoltzTraP2 interpolated the bands from 720 irreducible k-points. The sums over the Fermi surface are at 300 K, without spin–orbit coupling. The plasma frequency is Drude's, unscreened. All electrons are taken to have one mean free path λ, which isn't calculated. Correlations that make electrons heavier are left out."], "values": {"plasma_frequency_eV": 2.58, "rms_fermi_velocity_1e5_m_per_s": 2.49, "resistivity_times_mean_free_path_1e-16_ohm_m2": 19.8, "lowest_plasma_frequency_eV": 2.04, "highest_plasma_frequency_eV": 2.93, "resistivity_times_mean_free_path_along_best_axis_1e-16_ohm_m2": 15.3, "resistivity_times_mean_free_path_along_worst_axis_1e-16_ohm_m2": 30.1}, "structure": {"origin_choice": 2, "cell": {"a": 3.627, "b": 11.216, "c": 9.031}, "sites": [["Sc", "2a", 0.25, 0.25, 0.2442], ["Sc", "4e", 0.25, 0.5912, 0.256], ["Ni", "2b", 0.25, 0.75, 0.0206], ["Ni", "2b", 0.25, 0.75, 0.516], ["Ni", "4e", 0.25, 0.0798, 0.4934], ["Ni", "4e", 0.25, 0.5607, 0.8954], ["P", "2a", 0.25, 0.25, 0.6307], ["P", "4e", 0.25, 0.1275, 0.9744], ["P", "4e", 0.25, 0.5807, 0.6526]], "relaxed_in": "r²SCAN", "starting_structure": "a calculated one from the Alexandria database"}, "ground_state": {"method": "r²SCAN", "program": "dft", "energy_above_hull_meV_per_atom": 26, "magnetic_order": "none"}, "notes_on_the_results": {"notes": ["The plasma frequency is 2.93 eV along a, 2.69 along b and 2.04 along c, with a root mean square of 2.58. On their own k-mesh, these sums have 0.54 states per eV and atom at the Fermi level.", "The resistivity times λ is 15.3 × 10⁻¹⁶ Ω m² along a, 19.1 along b and 30.1 along c, with a harmonic mean of 19.8."]}, "run_times": {"this_property": ["r²SCAN single point with band energies, 8 runs (28 atoms, 144 k-points): from 36 s (bands at 50 k-points) to 3.0 min (bands at 320 k-points) on 16 vCPUs, summing to 11 min.", "BoltzTraP2, band interpolation and Boltzmann transport, 4 runs (28 atoms, 16 bands): from 3 s (50 irreducible k-points) to 6 s (720 irreducible k-points) on 4 vCPUs (AMD EPYC), summing to 16 s.", "Together these used 3.1 vCPU-hours."]}}